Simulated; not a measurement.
{"formula": "La11Cu4Zn9", "space_group": "Cmmm", "property": "electric field gradients and quadrupole couplings", "method": {"name": "r²SCAN", "program": "dft", "known_error": "In our tests on 74 crystals, 83 quadrupole couplings of various elements lay typically 10% from the measured ones, and within 25% four times in five, though small ones can be far off."}, "notes": ["The gradients are for atoms at rest. Vzz is the tensor's principal value of largest size. A coupling is the size of eQVzz/h, for the isotope's tabulated quadrupole moment Q (Stone, IAEA, INDC(NDS)-0833, 2021). A site's number counts its element's sites in the structure's order."], "caution": "Some of these results are doubtful; see the notes after them.", "structure": {"cell": {"a": 14.328, "b": 21.738, "c": 3.765}, "sites": [["La", "2a", 0, 0, 0], ["La", "4g", 0.2998, 0, 0], ["La", "4i", 0, 0.1686, 0], ["La", "4i", 0, 0.3737, 0], ["La", "8p", 0.2304, 0.1776, 0], ["Cu", "8q", 0.1572, 0.3972, 0.5], ["Zn", "2c", 0.5, 0, 0.5], ["Zn", "8q", 0.0991, 0.2714, 0.5], ["Zn", "8q", 0.1477, 0.0701, 0.5]], "relaxed_in": "r²SCAN", "starting_structure": "a calculated one from the Alexandria database"}, "values": {"sites": {"La1": {"Vzz_1e21_V_per_m2": -10.2, "asymmetry": 0.91, "isotope": "139La", "quadrupole_coupling_size_MHz": 50.7, "highest_NQR_line_MHz": 9.89}, "La2": {"Vzz_1e21_V_per_m2": 6.68, "asymmetry": 0.05, "isotope": "139La", "quadrupole_coupling_size_MHz": 33.3, "highest_NQR_line_MHz": 7.13}, "La3": {"Vzz_1e21_V_per_m2": 17.7, "asymmetry": 0.15, "isotope": "139La", "quadrupole_coupling_size_MHz": 88.0, "highest_NQR_line_MHz": 18.8}, "La4": {"Vzz_1e21_V_per_m2": 4.89, "asymmetry": 0.11, "isotope": "139La", "quadrupole_coupling_size_MHz": 24.4, "highest_NQR_line_MHz": 5.21}, "La5": {"Vzz_1e21_V_per_m2": 8.62, "asymmetry": 0.89, "isotope": "139La", "quadrupole_coupling_size_MHz": 42.9, "highest_NQR_line_MHz": 8.41}, "Cu": {"Vzz_1e21_V_per_m2": 5.62, "asymmetry": 0.27, "Vzz_axis": "along c", "isotope": "63Cu", "quadrupole_coupling_size_MHz": 29.9, "highest_NQR_line_MHz": 15.1}, "Zn1": {"Vzz_1e21_V_per_m2": 1.83, "asymmetry": 0.55, "isotope": "67Zn", "quadrupole_coupling_size_MHz": 5.39, "highest_NQR_line_MHz": 1.54}, "Zn2": {"Vzz_1e21_V_per_m2": 3.34, "asymmetry": 0.1, "isotope": "67Zn", "quadrupole_coupling_size_MHz": 9.84, "highest_NQR_line_MHz": 2.95}, "Zn3": {"Vzz_1e21_V_per_m2": 2.31, "asymmetry": 0.21, "isotope": "67Zn", "quadrupole_coupling_size_MHz": 6.81, "highest_NQR_line_MHz": 2.03}}}, "ground_state": {"method": "r²SCAN", "program": "dft", "energy_above_hull_meV_per_atom": 28, "magnetic_order": "none"}, "notes_on_the_results": {"notes": ["By Löwdin's projections, Cu's d orbitals hold 9.68 electrons, and dxy + dx²−y² − (dxz + dyz)/2 − dz² is +0.01, with z along the axis of Vzz. These counts move charge from anions to cations, so they compare only between sites with like neighbours, and to about 0.03 electron. A positive imbalance makes Vzz more positive, but uneven p orbitals, which aren't counted, often outweigh it.", "At La1, La2, La3, La4, La5, Zn1, Zn2 and Zn3, a coarser mesh of k-points may change the gradient by up to a quarter, or by 0.04 × 10²¹ V/m² where it is small.", "Where the asymmetry is near 1, Vzz's sign and axis say little."]}, "run_times": {"this_property": ["r²SCAN single point with electric field gradients, 2 runs (24 atoms): 29 s (168 k-points) and 45 s (330 k-points) on 16 vCPUs (AMD EPYC).", "r²SCAN single point (24 atoms, 168 k-points): 48 s on 16 vCPUs (AMD EPYC).", "Together these used 33 vCPU-minutes."]}}